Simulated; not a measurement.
{"formula": "Mn5Ge2", "space_group": "Ibam", "property": "electric field gradients and quadrupole couplings", "method": {"name": "r²SCAN", "program": "dft", "known_error": "In our tests on 74 crystals, none a known magnet or with a U, 83 quadrupole couplings lay typically 10% from the measured ones, but small ones can be far off, and in four salts with nearly degenerate d orbitals Fe's Mössbauer splittings were mostly 1.6 to 3 times too large."}, "notes": ["The gradients are for atoms at rest. Vzz is the tensor's principal value of largest size. A coupling is the size of eQVzz/h, for the isotope's tabulated quadrupole moment Q (Stone, IAEA, INDC(NDS)-0833, 2021). A site's number counts its element's sites in the structure's order.", "The gradients are those of the magnetic state, whose order, uneven filling of the orbitals or slight distortion can give a site a gradient or an asymmetry that the structure's symmetry forbids. Where it makes a site's atoms differ, the largest is given. An NQR line leaves out the hyperfine field of that order, which would split it.", "The remaining notes are on the crystal's structure and ground state.", "r²SCAN can give a metal moments that are too large, or that the real one lacks, and can choose the wrong order.", "r²SCAN's large moments on Mn made several metals' volumes over 5% too large in our tests."], "caution": "Some of these results are doubtful; see the notes after them.", "structure": {"cell": {"a": 6.264, "b": 12.098, "c": 5.38}, "sites": [["Mn", "4a", 0, 0, 0.25], ["Mn", "8g", 0, 0.2313, 0.25], ["Mn", "8j", 0.1833, 0.4038, 0], ["Ge", "8j", 0.2243, 0.6186, 0]], "relaxed_in": "r²SCAN", "starting_structure": "a calculated one from the Materials Project"}, "values": {"sites": {"Mn1": {"Vzz_1e21_V_per_m2": -3.94, "asymmetry": 0.19, "Vzz_axis": "along c (towards a neighbouring Mn)", "isotope": "55Mn", "quadrupole_coupling_size_MHz": 31.5, "highest_NQR_line_MHz": 9.37}, "Mn2": {"Vzz_1e21_V_per_m2": -3.72, "asymmetry": 0.85, "Vzz_axis": "towards a neighbouring Mn", "isotope": "55Mn", "quadrupole_coupling_size_MHz": 29.7, "highest_NQR_line_MHz": 8.04}, "Mn3": {"Vzz_1e21_V_per_m2": -2.6, "asymmetry": 0.7, "Vzz_axis": "at 35° to its shortest bond (to Ge)", "isotope": "55Mn", "quadrupole_coupling_size_MHz": 20.7, "highest_NQR_line_MHz": 5.76}, "Ge": {"Vzz_1e21_V_per_m2": -1.83, "asymmetry": 0.52, "isotope": "73Ge", "quadrupole_coupling_size_MHz": 8.67, "highest_NQR_line_MHz": 1.41}}}, "ground_state": {"method": "r²SCAN", "program": "dft", "energy_above_hull_meV_per_atom": 0, "magnetic_order": "ferrimagnetic"}, "notes_on_the_results": {"notes": ["By Löwdin's projections, Mn1's d orbitals hold 5.80 electrons, and dxy + dx²−y² − (dxz + dyz)/2 − dz² is −0.23, with z along the axis of Vzz; Mn2's d orbitals hold 5.72 electrons, and dxy + dx²−y² − (dxz + dyz)/2 − dz² is −0.19, with z along the axis of Vzz; Mn3's d orbitals hold 5.57 electrons, and dxy + dx²−y² − (dxz + dyz)/2 − dz² is 0.00, with z along the axis of Vzz. These counts move charge from anions to cations, so they compare only between sites with like neighbours, and to about 0.03 electron. A positive imbalance makes Vzz more positive, but uneven p orbitals, which aren't counted, often outweigh it.", "At Ge, a coarser mesh of k-points may change the gradient by up to a quarter, or by 0.04 × 10²¹ V/m² where it is small.", "Where the asymmetry is near 1, Vzz's sign and axis say little.", "The remaining notes are on the crystal's structure and ground state.", "Learned potentials relaxed some other structures of this formula and put them higher, and DFT didn't calculate them, so one may still be lower."]}, "run_times": {"this_property": ["r²SCAN single point with electric field gradients, 2 runs (14 atoms, spin-polarised): 23 s (432 k-points) and 51 s (960 k-points) on 16 vCPUs (AMD EPYC).", "r²SCAN single point (14 atoms, 432 k-points, spin-polarised): 78 s on 16 vCPUs (AMD EPYC).", "Together these used 41 vCPU-minutes."]}}